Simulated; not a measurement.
{"formula": "La6Ru2Ag", "space_group": "C2/m", "property": "Bader charges", "method": {"name": "r²SCAN, with Bader's analysis of the density", "program": "our DFT code", "known_error": "In our tests on over 100 crystals, our DFT code's and VASP's mean charges of an element differed by 0.01 e in the median, and by about 0.3 e at most, in perchlorates, where our DFT code's match a calculation with all the electrons."}, "notes": ["Sites are numbered by element in the order of the structure's list, and are given only where an element's atoms differ by 0.05 e or more.", "A Bader charge is not an oxidation state: in a salt it's usually smaller, and in an alloy it also counts how the atoms share the space.", "Our own script averages the atoms' charges, and gives any maximum of the density on a bond between two like atoms of a non-metal or metalloid to those atoms.", "Electrons between the atoms, as in an electride, count as an atom's unless the density has a maximum there."], "values": {"mean_charges_e": {"La": 0.82, "Ru": -1.61, "Ag": -1.7}, "charges_of_unlike_sites_e": {"La1": 0.8, "La2": 0.79, "La3": 0.86}, "mean_basin_volumes_Å3": {"La": 27.0, "Ru": 26.4, "Ag": 39.0}}, "structure": {"cell": {"a": 10.349, "b": 5.486, "c": 9.046, "beta": 99.05}, "sites": [["La", "4i", 0.0449, 0, 0.3451], ["La", "4i", 0.2918, 0, 0.661], ["La", "4i", 0.3498, 0, 0.1201], ["Ru", "4i", 0.3857, 0, 0.3911], ["Ag", "2a", 0, 0, 0]], "relaxed_in": "r²SCAN", "starting_structure": "a calculated one from the Alexandria database"}, "ground_state": {"method": "r²SCAN", "program": "our DFT code", "energy_above_hull_meV_per_atom": 13, "magnetic_order": "none"}, "run_times": {"this_property": ["Our DFT code, r²SCAN single point with Bader charges (9 atoms, 384 k-points): 21 s on 16 vCPUs (AMD EPYC)."]}}